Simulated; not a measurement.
{"formula": "BaLaMg4", "space_group": "F-43m", "property": "relaxed structure and formation energy", "method": {"name": "r²SCAN", "program": "dft", "known_error": "On alloys and other crystals with few anions or none in our tests, it missed measured formation enthalpies by 0.05 eV per atom and volumes by 1.5% on average. Its competing phases and elements may have used any of our builds. Put on one zero, their energies agreed within 0.13 meV per atom in nine of ten, but about one magnetic run in fifty ended in another state."}, "notes": ["A learned potential took the relaxation's first steps, and DFT finished it. No distortion of lower symmetry was looked for, except any that an order of spins or orbitals brings, so the crystal may be unstable against one.", "The hull is built from a list of measured and predicted phases of these elements, in the same method. Most of those were relaxed by a learned potential and then loosely by DFT, which in a few left the potential's cell as it was.", "The states at the Fermi level are averaged over about 0.1 eV.", "The formation energy is relative to bcc Ba, double hcp La and hcp Mg.", "Our list of phases has no other structure of this formula, so none was compared."], "values": {"formation_energy_eV_per_atom": -0.087, "energy_above_hull_meV_per_atom": 38, "cohesive_energy_eV_per_atom": 2.22, "band_gap_eV": 0.0, "states_at_fermi_level_per_eV_per_atom": 0.81, "unenhanced_sommerfeld_coefficient_mJ_per_K2_per_mol_of_atoms": 1.91, "density_g_per_cm3": 3.34, "volume_Å3_per_atom": 30.93, "magnetic_order": "none", "dimensions_of_bonding": 3, "is_polar": false, "nearest_neighbours_Å": {"Mg–Mg": 3.16, "La–Mg": 3.75, "Ba–Mg": 3.76}, "neighbours": {"Ba": "12 Mg at 3.76 Å and 4 La at 3.92 Å", "La": "12 Mg at 3.75 Å and 4 Ba at 3.92 Å", "Mg": "6 Mg (3 at 3.16 and 3 at 3.24 Å), 3 La at 3.75 Å and 3 Ba at 3.76 Å [icosahedron]"}, "lowest_mixture_of_other_formulas": [{"formula": "LaMg3", "space_group": "Fm-3m", "share_of_atoms": 0.667, "formation_energy_eV_per_atom": -0.152, "structure_is_from": "the Materials Project"}, {"formula": "BaMg2", "space_group": "P6_3/mmc", "share_of_atoms": 0.25, "formation_energy_eV_per_atom": -0.097, "structure_is_from": "the Materials Project"}, {"formula": "Ba", "share_of_atoms": 0.083}], "energy_above_that_mixture_meV_per_atom": 38}, "structure": {"cell": {"a": 9.055}, "sites": [["Ba", "4a", 0, 0, 0], ["La", "4c", 0.25, 0.25, 0.25], ["Mg", "16e", 0.6234, 0.6234, 0.6234]], "relaxed_in": "r²SCAN", "before_relaxation": {"source": "a calculated one from the Alexandria database", "space_group": "F-43m", "cell": {"a": 9.049}, "sites": [["Ba", "4a", 0, 0, 0], ["La", "4c", 0.25, 0.25, 0.25], ["Mg", "16e", 0.6236, 0.6236, 0.6236]]}}, "notes_on_the_results": {"notes": ["The relaxed crystal is itself among the listed phases, one from Alexandria.", "No lower state came from starting with parallel or opposed spins."]}, "run_times": {"relaxation_and_ground_state": ["The learned potential PET-MAD, first guess at the structure, which DFT may not use (6 atoms): 14 s on 4 vCPUs (AMD EPYC).", "r²SCAN single point, 7 runs: from 9 s (6 atoms, 6×6×6 k-mesh, light settings) to 36 s (12 atoms, 108 k-points, spin-polarised, light settings) on 4 vCPUs (Intel Xeon), summing to 2.3 min.", "r²SCAN relaxation (6 atoms, 6×6×6 k-mesh, 4 steps): 8 s on 4 vCPUs (Intel Xeon).", "r²SCAN single point with band energies (6 atoms, 6×6×6 k-mesh, bands at 51 k-points): 17 s on 4 vCPUs (Intel Xeon).", "Together these used 12 vCPU-minutes."]}}